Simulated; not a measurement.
{"formula": "Li2(BH4)(NH2)", "space_group": "R-3", "property": "surface energy and band edges", "of": {"face": "(1 1 -2 0)", "termination": "H, with 2 H at 0.12 Å and Li at 0.32 Å beneath it as cut"}, "method": {"name": "r²SCAN on a slab, with HSE06 for the band edges that are marked so", "program": "dft", "known_error": "In our tests on ten faces, ionisation energies were on average 0.4 eV off in HSE06 and 0.8 in r²SCAN, and up to 1.1 and 1.7 too low (MgO), and seven faces' affinities 0.3 and 0.4 eV off on average, and up to 0.9 and 1.2; the surface energy is untested."}, "notes": ["The band edges are the crystal's own, and leave out the face's states in the gap.", "The slab is bare and stoichiometric. A learned potential (PET-OMat) chose its cut and starting positions, from which r²SCAN relaxed it, with its middle held. A reconstruction may have been missed.", "The remaining notes are on the crystal's structure and ground state.", "The gap in r²SCAN is typically 20 to 30% too narrow, by our tests."], "caution": "Some of these results are doubtful; see the notes after them.", "values": {"surface_energy_J_per_m2": 0.19, "ionisation_energy_eV": 5.89, "electron_affinity_eV": 1.09, "ionisation_energy_hse06_eV": 6.59, "electron_affinity_hse06_eV": 0.95, "gap_at_face_eV": 4.26, "filled_surface_states_above_valence_top_eV": 0.53, "tensile_surface_stress_averaged_over_directions_N_per_m": -0.1, "outer_atoms_move_out_from_slab_middle_A": {"H": 0.03}}, "structure": {"cell": {"a": 14.282, "c": 8.998}, "sites": [["Li", "18f", 0.0316, 0.1483, 0.0831], ["Li", "18f", 0.0455, 0.6045, 0.8872], ["B", "18f", 0.0094, 0.4198, 0.844], ["N", "18f", 0.0292, 0.1566, 0.8537], ["H", "18f", 0.0082, 0.7249, 0.8898], ["H", "18f", 0.0096, 0.5253, 0.2412], ["H", "18f", 0.0141, 0.7568, 0.4412], ["H", "18f", 0.0366, 0.1309, 0.7508], ["H", "18f", 0.0679, 0.4745, 0.946], ["H", "18f", 0.0892, 0.2357, 0.8526]], "relaxed_in": "r²SCAN", "starting_structure": "a calculated one from the Materials Project", "slab": {"atoms": 180, "thickness_A": 21.4, "surface_cell": {"a": 8.77, "b": 9.0, "gamma": 70.0}}}, "ground_state": {"method": "r²SCAN", "program": "dft", "energy_above_hull_meV_per_atom": 17, "magnetic_order": "none"}, "notes_on_the_results": {"notes": ["Relaxing moves H atoms by up to 1.3 Å, so the values are of a face that has rearranged, and may no longer end as it was cut.", "The cut breaks 10.8 Li–H (1.98 to 2.32 Å) and 5.4 Li–N (2.03 to 2.12 Å) bonds per nm², besides 2.7 Li–H (2.44 Å) contacts, for the two new faces together."]}, "run_times": {"this_property": ["The learned potential PET-OMat, first guess at the structure, which DFT may not use (60 atoms): 13 s on 4 vCPUs (AMD EPYC).", "The learned potential PET-OMat, screening and relaxations of candidate slabs, 5 runs: from 8 s (at most 128 atoms) to 38 min (at most 200 atoms, 5 faces) on 16 vCPUs, summing to 78 min.", "r²SCAN relaxation in a fixed cell, 8 runs (4 k-points, cell with vacuum): from 23 s (180 atoms, 4 steps) to 72 s (300 atoms, 5 steps) on 16 vCPUs (AMD EPYC), summing to 5.7 min.", "r²SCAN single point, 13 runs: from 9 s (60 atoms, 36 k-points) to 67 s (300 atoms, 6 k-points, cell with vacuum) on 16 vCPUs (AMD EPYC), summing to 5.3 min.", "r²SCAN single point (60 atoms, 20 k-points): 15 s on 4 vCPUs (AMD EPYC).", "r²SCAN single point with band energies, 5 runs: from 5 s (60 atoms, 3×3×3 k-mesh, bands at 1 k-point) to 2.9 min (300 atoms, 6 k-points, bands at 17 k-points, cell with vacuum) on 16 vCPUs (AMD EPYC), summing to 6.2 min.", "HSE06 single point with band energies (60 atoms, 3×3×3 k-mesh, bands at 1 k-point): 20 s on 16 vCPUs (AMD EPYC).", "HSE06 single point, 3 runs (cell with vacuum): from 56 s (120 atoms, 4 k-points) to 2.0 min (180 atoms, 4 k-points) on 16 vCPUs (AMD EPYC), summing to 4.2 min.", "Together these used 27 vCPU-hours.", "These runs were for 4 cuts of its faces together."]}}